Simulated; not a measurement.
{"formula": "Sc4IrPd2Ag", "space_group": "R-3m", "property": "orbital make-up of the electronic states", "method": {"name": "r²SCAN, with Löwdin's projections of the states", "program": "our DFT code", "known_error": "In our tests on 61 crystals, our DFT code and VASP agreed within 0.05 eV on a centre and 1 point on a share nine times in ten, but another choice of orbitals often changes a share by 10 to 60% of itself, and typically moves a centre by 0.1 eV, or by 0.3 for an early metal's d and 0.7 for a metal's p."}, "notes": ["Our DFT code projects the states on free atoms' orbitals, made orthogonal by Löwdin's method, and our own script averages over energy, so counts and shares are approximate.", "A shell's centre is the mean energy of the middle 80% of its filled states, over all its element's atoms, and its marks are the means around their 10% and 90% points. Its count includes its share of the bonds, so a formally empty shell has one too.", "Energies are from the Fermi level, and states are counted down to −12 eV, or −17 for Sc 3d. A shell may have gaps between its marks, so its centre is a mean and needn't be a level. Weight in a distant band can pull a mark far out, and the centre too.", "Densities of states are of both spins, and are converged to about 5%, except beside narrow peaks and in dips. Those at the Fermi level are averaged over about 0.1 eV, so beside a steep edge they take in its tail.", "The rest of the states lies in shells that aren't named, such as most elements' outer s, or in no orbital, as between the atoms. Most metals' empty p shells aren't projected on, so their neighbours' counts and shares take in part of that weight.", "The d shell of Sc is wide enough to take in part of the neighbours' states, so its weight in the filled states and at the Fermi level can be too high.", "These states are calculated without spin–orbit coupling, which would split Ir 5d."], "structure": {"cell": {"a": 4.661, "c": 22.995}, "sites": [["Sc", "6c", 0, 0, 0.1198], ["Sc", "6c", 0, 0, 0.371], ["Ir", "3a", 0, 0, 0], ["Pd", "6c", 0, 0, 0.2501], ["Ag", "3b", 0, 0, 0.5]], "relaxed_in": "r²SCAN", "starting_structure": "a calculated one from the Alexandria database"}, "values": {"filled_shells": {"Sc 3d": {"electrons_per_atom": 1.8, "centre_eV": -2.42, "lower_mark_eV": -4.8, "upper_mark_eV": -0.3}, "Ir 5d": {"electrons_per_atom": 8.1, "centre_eV": -2.99, "lower_mark_eV": -4.2, "upper_mark_eV": -1.9}, "Pd 4d": {"electrons_per_atom": 9.3, "centre_eV": -3.63, "lower_mark_eV": -4.5, "upper_mark_eV": -2.4}, "Ag 4d": {"electrons_per_atom": 9.7, "centre_eV": -5.59, "lower_mark_eV": -5.8, "upper_mark_eV": -4.7}}, "states_at_the_fermi_level_per_eV_per_atom": 0.52, "mean_states_per_eV_per_atom_in_ranges_from_the_fermi_level": {"−1.5 to 0 eV": 0.46, "−0.3 to 0 eV": 0.5, "0 to 0.3 eV": 0.59, "0 to 1.5 eV": 0.89}, "shares_at_the_fermi_level_percent": {"Sc 3d": 51, "Pd 4d": 10, "Ir 5d": 5, "Ag 4d": 1, "the rest": 32}, "states_at_the_fermi_level_per_eV_per_atom_of_its_element": {"Sc 3d": 0.54, "Ir 5d": 0.22, "Pd 4d": 0.2, "Ag 4d": 0.053}}, "ground_state": {"method": "r²SCAN", "program": "our DFT code", "energy_above_hull_meV_per_atom": 6, "magnetic_order": "none"}, "notes_on_the_results": {"notes": ["Within 1.5 eV of the Fermi level the density of states, per eV and atom and averaged over about 0.1 eV, is highest (1.48) at the upper end of that range. Within 1.5 eV of the Fermi level it is lowest (0.26) at the lower end of that range."]}, "run_times": {"this_property": ["Our DFT code, r²SCAN single point with density of states (8 atoms, 9×9×9 k-mesh, 17×17×17 k-mesh for the density of states): 25 s on 16 vCPUs (AMD EPYC)."]}}